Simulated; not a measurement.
{"material": "amorphous SiO₂/largely crystalline HfO₂ with an oxide layer of 75% Ga and 25% Sn", "family": "dipole layers between amorphous silica and largely crystalline hafnia", "design": {"dopant": "Ga", "codopant": "Sn", "share": 25}, "added_cations_1e14_per_cm2": {"Ga": 5.44, "Sn": 1.81}, "method": "Learned potentials made this structure. NEP89 quenched the two films, and PET-MAD relaxed them, and then, with every mass set to 25 u, melted the middle of the stack at 5000 K, held it at 3200 K for 4.5 ps, cooled it to 1400 K in 9 ps and then to 100 K, and relaxed it. r²SCAN at 500 eV (PAW, Γ point, dipole correction) then relaxed it for up to 12 steps, towards 0.12 eV/Å. Atoms tagged 0 stayed where the potentials put them, and those tagged 2 moved as one body. The undoped stacks' and crystalline oxides' values were calculated beforehand in the DFT code, with the same PAW files. A threshold shift is the vacuum step of a blank, which is the same stack with a layer of HfO₂, less this stack's.", "check_against_measurements": "This method missed its check: for six elements, differences between mean shifts were 0.32 V off, where 0.25 was allowed and predicting no change gives 0.44. That supports a large change's direction, and not its size. The other quantities are unchecked. No measured shift was compared for Ga. No measured shift was compared for Sn.", "limits": "There is no silicon channel, gate metal or fixed charge, and the layer was put at the interface by hand. The potentials have no explicit long-range electrostatics. PET-MAD's energies favour large dipoles more than r²SCAN's do, so it probably exaggerates differences between layers. The slab's free faces can set its gap. The melt's height is fixed by an assumed volume for each oxide, which the added thickness mostly repeats.", "note": "This is one small glass. Its step scatters from glass to glass by 0.6 to 1.2 V, depending on the layer, so only the mean of many is a prediction. A state's shares are as the DFT code divides it among the atoms, and another division would give other shares.", "zero_of_the_shifts": "The blank only adds HfO₂ to HfO₂, which should shift nothing, yet its vacuum step lies 0.26 ± 0.05 V from that of the stack with no layer, for an unknown cause. So the zero of these shifts is unsure by about that much, and those from the blank were mostly more negative than the measured ones.", "threshold_shift_of_all_cells_V": {"mean": 0.078, "standard_error": 0.067, "cells": 119, "mean_from_the_stack_with_no_layer": 0.344}, "r2SCAN": {"vacuum_step_hafnia_less_silica_eV": -1.53, "slab_gap_eV": 3.399, "highest_filled_state_shares": {"Si": 0.0, "O": 0.95, "Hf": 0.04, "Ga": 0.0, "Sn": 0.0}, "lowest_empty_state_shares": {"Si": 0.03, "O": 0.6, "Hf": 0.06, "Ga": 0.08, "Sn": 0.22}, "threshold_shift_V": -0.311, "largest_force_left_eV_per_angstrom": 0.069, "dopants": {"Ga": {"effective_coordination_number": 4.28, "oxygen_bond_angstrom": 1.878, "share_of_its_oxygens_on_Si": 0.35, "share_of_its_oxygens_on_Hf": 0.7}, "Sn": {"effective_coordination_number": 4.8, "oxygen_bond_angstrom": 2.006, "share_of_its_oxygens_on_Si": 0.56, "share_of_its_oxygens_on_Hf": 0.33}}, "Si_O_Si_bridges": 40, "oxygens_on_one_Si": 16, "O_O_bonds": 0}, "structure_from_the_learned_potentials": {"cell_angstrom": [10.5, 10.5, 29.0], "elements": "Si O O O O Si Si O O O Si O Si O O Si Si O Si Si O O O O O O O Si O O Si O O O O O O O Si O Si Si O O Si O Si O O O O Si O O O O Si O O O Si O O Si O O Si O O Si Si Si O O O O Hf O O Hf Hf O O O O O Hf O O O O O Hf O O O Hf O O O O O O Hf O O Hf Hf Hf O O O O O Hf O O Hf Hf Hf O O Hf O O Hf O O O O Hf Hf O O Hf O Hf O Hf Hf O Hf Hf O Ga O O Ga O O O O O Ga O O O Sn Ga Ga Sn O O O Ga", "tags": "111110100100100011010101010011010011110010011010100100100001111001011011112111211211121112121122212211112122121221111112222221212122112222122222111111111111111111111", "positions_angstrom": [[5.15, 10.443, 16.314], [1.057, 9.663, 12.124], [3.384, 8.104, 11.942], [6.711, 8.985, 12.485], [5.056, 2.726, 17.72], [1.683, 9.349, 6.036], [9.125, 6.903, 9.714], [3.358, 4.165, 8.632], [4.925, 0.256, 5.793], [8.181, 8.01, 10.424], [9.61, 0.079, 6.22], [5.833, 0.377, 8.26], [4.046, 1.663, 11.642], [0.012, 7.313, 8.912], [5.95, 8.423, 5.464], [5.747, 9.278, 8.53], [8.904, 2.175, 10.053], [3.505, 2.73, 12.882], [7.364, 8.308, 6.308], [7.103, 2.001, 12.647], [2.105, 6.207, 7.879], [0.244, 4.382, 12.496], [8.967, 1.576, 6.042], [7.196, 3.63, 16.232], [4.511, 8.769, 7.585], [5.728, 9.064, 10.095], [7.072, 8.589, 7.891], [4.584, 9.181, 5.991], [9.684, 0.791, 10.504], [3.505, 0.202, 12.076], [1.116, 0.447, 8.341], [9.416, 2.64, 14.945], [8.209, 4.13, 6.732], [3.106, 8.949, 5.313], [8.706, 5.263, 14.928], [3.952, 5.562, 12.369], [7.85, 2.367, 11.248], [5.595, 1.75, 12.062], [8.014, 2.541, 6.964], [8.266, 6.064, 8.633], [8.196, 3.725, 14.887], [0.682, 6.831, 7.508], [0.907, 7.991, 6.429], [1.124, 1.767, 11.937], [6.716, 8.239, 11.115], [1.533, 2.036, 8.326], [0.648, 0.438, 11.165], [8.243, 2.182, 8.536], [1.511, 5.042, 10.246], [2.145, 10.183, 7.348], [6.48, 2.259, 6.556], [2.632, 9.414, 12.562], [10.131, 0.107, 7.778], [10.202, 5.732, 6.852], [5.877, 9.251, 15.45], [7.892, 6.78, 6.139], [8.597, 5.654, 7.083], [3.987, 2.076, 7.366], [8.492, 9.428, 5.9], [9.59, 5.93, 10.904], [0.075, 4.66, 10.909], [3.716, 6.478, 9.906], [9.936, 3.433, 10.072], [5.31, 1.259, 6.997], [0.48, 10.253, 5.342], [3.614, 2.072, 10.119], [3.064, 2.584, 8.564], [1.453, 10.468, 9.827], [5.85, 6.879, 11.318], [2.675, 5.5, 9.199], [4.234, 6.824, 11.389], [5.731, 3.888, 16.767], [5.94, 6.366, 15.018], [4.605, 3.899, 15.472], [1.944, 9.268, 21.874], [0.15, 2.704, 19.936], [5.602, 1.497, 19.49], [7.231, 3.346, 13.605], [8.942, 9.268, 21.872], [1.706, 9.266, 15.922], [1.74, 6.951, 19.603], [3.694, 8.942, 23.686], [5.114, 7.971, 17.903], [1.992, 2.146, 14.955], [7.12, 0.131, 20.036], [1.939, 1.295, 21.672], [8.932, 6.958, 15.951], [3.644, 9.92, 16.741], [0.229, 5.453, 20.027], [5.443, 4.016, 21.872], [3.804, 5.338, 20.053], [8.944, 4.02, 21.875], [5.486, 6.675, 19.564], [3.777, 2.586, 19.928], [3.692, 1.249, 23.626], [0.192, 6.501, 23.637], [3.694, 10.381, 22.156], [5.975, 0.115, 17.746], [7.193, 6.5, 23.632], [1.944, 4.02, 21.87], [9.56, 2.48, 17.742], [1.248, 0.539, 17.788], [1.964, 3.003, 18.135], [1.878, 1.517, 19.575], [0.196, 3.69, 23.685], [7.059, 7.99, 19.799], [5.442, 7.796, 23.262], [0.192, 10.383, 22.156], [1.622, 5.767, 16.019], [7.192, 3.69, 23.687], [10.428, 7.96, 19.515], [0.192, 8.944, 23.685], [8.94, 1.296, 21.675], [0.309, 0.162, 20.113], [3.625, 4.031, 18.606], [3.655, 0.1, 19.717], [3.594, 7.792, 19.868], [0.143, 4.125, 18.398], [8.726, 6.704, 19.443], [8.942, 7.796, 23.263], [8.944, 6.547, 21.678], [3.694, 6.5, 23.634], [5.442, 2.544, 23.262], [5.44, 1.295, 21.676], [0.192, 1.25, 23.628], [0.261, 1.867, 16.214], [7.191, 8.941, 23.686], [0.616, 4.126, 16.345], [5.44, 6.543, 21.678], [3.41, 6.867, 15.69], [8.943, 2.545, 23.261], [1.942, 7.797, 23.266], [1.849, 8.504, 18.004], [7.141, 5.474, 19.979], [0.193, 5.135, 22.163], [5.444, 9.266, 21.87], [3.694, 5.134, 22.161], [7.194, 1.249, 23.633], [8.918, 1.526, 19.526], [7.193, 5.132, 22.16], [1.942, 6.547, 21.681], [1.943, 2.545, 23.258], [7.194, 10.383, 22.159], [3.693, 3.691, 23.686], [5.188, 7.581, 16.129], [2.335, 4.821, 14.367], [2.052, 5.598, 18.037], [0.186, 9.596, 18.611], [7.231, 2.579, 19.453], [8.466, 8.401, 14.803], [5.064, 1.2, 15.336], [8.081, 7.793, 17.595], [8.97, 10.312, 18.272], [3.635, 9.132, 18.561], [7.629, 0.796, 13.568], [5.264, 5.174, 17.712], [9.386, 5.652, 17.812], [4.276, 5.578, 14.271], [7.352, 9.358, 18.525], [7.36, 9.566, 14.025], [1.527, 3.186, 13.258], [0.277, 10.467, 15.533], [0.49, 7.413, 15.829], [2.612, 9.26, 14.177], [3.835, 2.314, 14.741]]}, "structure_after_r2SCAN": {"cell_angstrom": [10.5, 10.5, 29.0], "elements": "Si O O O O Si Si O O O Si O Si O O Si Si O Si Si O O O O O O O Si O O Si O O O O O O O Si O Si Si O O Si O Si O O O O Si O O O O Si O O O Si O O Si O O Si O O Si Si Si O O O O Hf O O Hf Hf O O O O O Hf O O O O O Hf O O O Hf O O O O O O Hf O O Hf Hf Hf O O O O O Hf O O Hf Hf Hf O O Hf O O Hf O O O O Hf Hf O O Hf O Hf O Hf Hf O Hf Hf O Ga O O Ga O O O O O Ga O O O Sn Ga Ga Sn O O O Ga", "tags": "111110100100100011010101010011010011110010011010100100100001111001011011112111211211121112121122212211112122121221111112222221212122112222122222111111111111111111111", "positions_angstrom": [[5.043, 10.339, 16.167], [1.03, 9.544, 12.055], [3.394, 8.011, 11.987], [6.655, 8.99, 12.434], [5.0, 2.618, 17.553], [1.683, 9.349, 6.036], [9.128, 6.899, 9.709], [3.358, 4.165, 8.632], [4.925, 0.256, 5.793], [8.185, 8.002, 10.426], [9.61, 0.079, 6.22], [5.833, 0.377, 8.26], [4.01, 1.584, 11.58], [0.012, 7.313, 8.912], [5.95, 8.423, 5.464], [5.747, 9.278, 8.53], [8.909, 2.143, 10.038], [3.449, 2.64, 12.804], [7.364, 8.308, 6.308], [7.042, 1.958, 12.572], [2.105, 6.207, 7.879], [0.214, 4.343, 12.459], [8.967, 1.576, 6.042], [7.166, 3.575, 16.106], [4.511, 8.769, 7.585], [5.704, 9.019, 10.081], [7.072, 8.589, 7.891], [4.584, 9.181, 5.991], [9.651, 0.734, 10.479], [3.465, 0.121, 11.995], [1.116, 0.447, 8.341], [9.346, 2.622, 14.728], [8.209, 4.13, 6.732], [3.106, 8.949, 5.313], [8.627, 5.224, 14.725], [3.986, 5.452, 12.258], [7.847, 2.344, 11.22], [5.561, 1.667, 11.957], [8.014, 2.541, 6.964], [8.266, 6.064, 8.633], [8.114, 3.696, 14.724], [0.682, 6.831, 7.508], [0.907, 7.991, 6.429], [1.056, 1.66, 11.959], [6.708, 8.209, 11.089], [1.533, 2.036, 8.326], [0.605, 0.352, 11.146], [8.243, 2.182, 8.536], [1.514, 5.037, 10.245], [2.145, 10.183, 7.348], [6.48, 2.259, 6.556], [2.605, 9.341, 12.516], [10.131, 0.107, 7.778], [10.202, 5.732, 6.852], [5.767, 9.15, 15.304], [7.892, 6.78, 6.139], [8.597, 5.654, 7.083], [3.987, 2.076, 7.366], [8.492, 9.428, 5.9], [9.584, 5.906, 10.884], [0.069, 4.64, 10.878], [3.722, 6.492, 9.873], [9.958, 3.389, 10.056], [5.31, 1.259, 6.997], [0.48, 10.253, 5.342], [3.58, 2.032, 10.084], [3.064, 2.584, 8.564], [1.446, 10.445, 9.816], [5.871, 6.833, 11.302], [2.675, 5.5, 9.199], [4.256, 6.774, 11.358], [5.691, 3.793, 16.631], [5.907, 6.254, 14.889], [4.577, 3.79, 15.339], [1.826, 9.134, 21.665], [0.05, 2.568, 19.717], [5.502, 1.384, 19.308], [7.081, 3.324, 13.501], [8.825, 9.134, 21.663], [1.552, 9.277, 15.809], [1.643, 6.816, 19.415], [3.577, 8.807, 23.478], [5.022, 7.87, 17.737], [1.945, 2.056, 14.888], [7.01, 0.004, 19.839], [1.822, 1.161, 21.463], [8.858, 6.882, 15.789], [3.541, 9.861, 16.622], [0.135, 5.311, 19.824], [5.325, 3.882, 21.663], [3.678, 5.201, 19.841], [8.826, 3.885, 21.667], [5.371, 6.541, 19.367], [3.647, 2.458, 19.71], [3.575, 1.114, 23.418], [0.074, 6.367, 23.428], [3.577, 10.246, 21.947], [5.892, 0.013, 17.577], [7.076, 6.365, 23.423], [1.827, 3.885, 21.662], [9.452, 2.369, 17.536], [1.121, 0.361, 17.538], [1.848, 2.864, 17.908], [1.767, 1.382, 19.357], [0.078, 3.556, 23.477], [6.945, 7.862, 19.634], [5.325, 7.661, 23.053], [0.075, 10.248, 21.948], [1.544, 5.728, 15.85], [7.074, 3.556, 23.479], [10.312, 7.815, 19.343], [0.075, 8.809, 23.476], [8.823, 1.162, 21.467], [0.209, 0.033, 19.901], [3.513, 3.896, 18.396], [3.533, -0.034, 19.542], [3.489, 7.664, 19.693], [0.039, 4.022, 18.184], [8.6, 6.58, 19.257], [8.825, 7.662, 23.054], [8.827, 6.413, 21.469], [3.577, 6.365, 23.425], [5.325, 2.41, 23.053], [5.323, 1.16, 21.467], [0.075, 1.115, 23.42], [0.137, 1.786, 16.007], [7.074, 8.807, 23.478], [0.523, 4.083, 16.136], [5.323, 6.408, 21.47], [3.367, 6.76, 15.526], [8.826, 2.41, 23.053], [1.825, 7.662, 23.057], [1.74, 8.381, 17.85], [7.032, 5.343, 19.776], [0.076, 5.0, 21.954], [5.326, 9.132, 21.661], [3.576, 4.999, 21.952], [7.076, 1.114, 23.424], [8.811, 1.405, 19.319], [7.076, 4.997, 21.952], [1.824, 6.413, 21.472], [1.826, 2.41, 23.049], [7.077, 10.248, 21.95], [3.575, 3.556, 23.477], [5.123, 7.48, 15.964], [2.311, 4.73, 14.244], [1.962, 5.483, 17.842], [0.054, 9.438, 18.437], [7.132, 2.459, 19.29], [8.38, 8.375, 14.727], [5.003, 1.086, 15.178], [7.961, 7.669, 17.437], [8.859, 10.176, 18.086], [3.526, 9.002, 18.389], [7.563, 0.783, 13.531], [5.194, 5.069, 17.563], [9.28, 5.549, 17.614], [4.248, 5.456, 14.161], [7.233, 9.228, 18.35], [7.289, 9.556, 13.973], [1.464, 3.114, 13.207], [0.128, 10.431, 15.26], [0.404, 7.376, 15.677], [2.567, 9.258, 14.132], [3.778, 2.213, 14.636]]}, "run_times": ["melt and quench of 2 cells with the learned potential PET-MAD, 64 runs (165 atoms): 4,170 to 7,216 s each on 4 vCPUs (AMD EPYC).", "r²SCAN relaxation, 128 runs (165 atoms): 129 to 1,462 s each on 16 vCPUs (AMD EPYC, Intel Xeon).", "HSE06 single point, 4 runs (165 atoms): 573 to 1,313 s each on 16 vCPUs (AMD EPYC, Intel Xeon)."]}